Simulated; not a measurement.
{"material": "amorphous SiO₂/largely crystalline HfO₂ with an oxide layer of 50% Ce and 50% Dy", "family": "dipole layers between amorphous silica and largely crystalline hafnia", "design": {"dopant": "Ce", "codopant": "Dy", "share": 50}, "added_cations_1e14_per_cm2": {"Ce": 3.63, "Dy": 3.63}, "method": "Learned potentials made this structure. NEP89 quenched the two films, and PET-MAD relaxed them, and then, with every mass set to 25 u, melted the middle of the stack at 5000 K, held it at 3200 K for 4.5 ps, cooled it to 1400 K in 9 ps and then to 100 K, and relaxed it. r²SCAN in our DFT code at 500 eV (PAW, Γ point, dipole correction) then relaxed it for up to 12 steps, towards 0.12 eV/Å. Atoms tagged 0 stayed where the potentials put them, and those tagged 2 moved as one body. The undoped stacks' and crystalline oxides' values were calculated beforehand in our DFT code, with the same PAW files. A threshold shift is the vacuum step of a blank, which is the same stack with a layer of HfO₂, less this stack's. The learned potential is poor for open 4f shells, so it melted Y in place of Dy, and only the DFT relaxation tells the two apart. There Dy is trivalent, with its 4f electrons held in the core, so their levels are left out of the gap.", "check_against_measurements": "This method missed its check: for six elements, differences between mean shifts were 0.32 V off, where 0.25 was allowed and predicting no change gives 0.44. That supports a large change's direction, and not its size. The other quantities are unchecked. No measured shift was compared for Ce. Measured with Dy alone, in other stacks: about −0.25 V from a 1 nm cap, of which an unknown share reached the interface (Van Elshocht et al., Journal of Vacuum Science and Technology B 27, 209, 2009).", "limits": "There is no silicon channel, gate metal or fixed charge, and the layer was put at the interface by hand. The potentials have no explicit long-range electrostatics. PET-MAD's energies favour large dipoles more than r²SCAN's do, so it probably exaggerates differences between layers. The slab's free faces can set its gap. The melt's height is fixed by an assumed volume for each oxide, which the added thickness mostly repeats.", "note": "This is one small glass. Its step scatters from glass to glass by 0.6 to 1.2 V, depending on the layer, so only the mean of many is a prediction. A state's shares are as our DFT code divides it among the atoms, and another division would give other shares.", "caution": "Some of these results are doubtful; see the notes after them.", "zero_of_the_shifts": "The blank only adds HfO₂ to HfO₂, which should shift nothing, yet its vacuum step lies 0.26 ± 0.05 V from that of the stack with no layer, for an unknown cause. So the zero of these shifts is unsure by about that much, and those from the blank were mostly more negative than the measured ones.", "threshold_shift_of_all_cells_V": {"mean": -0.493, "standard_error": 0.064, "cells": 121, "mean_from_the_stack_with_no_layer": -0.224}, "r2SCAN": {"vacuum_step_hafnia_less_silica_eV": -0.921, "slab_gap_eV": 1.363, "highest_filled_state_shares": {"Si": 0.0, "O": 0.95, "Hf": 0.04, "Ce": 0.0, "Dy": 0.0}, "lowest_empty_state_shares": {"Si": 0.0, "O": 0.03, "Hf": 0.0, "Ce": 0.97, "Dy": 0.0}, "threshold_shift_V": -0.452, "largest_force_left_eV_per_angstrom": 0.073, "dopants": {"Ce": {"effective_coordination_number": 4.55, "oxygen_bond_angstrom": 2.188, "share_of_its_oxygens_on_Si": 0.28, "share_of_its_oxygens_on_Hf": 0.61}, "Dy": {"effective_coordination_number": 5.79, "oxygen_bond_angstrom": 2.277, "share_of_its_oxygens_on_Si": 0.27, "share_of_its_oxygens_on_Hf": 0.73}}, "Si_O_Si_bridges": 43, "oxygens_on_one_Si": 10, "O_O_bonds": 0}, "structure_from_the_learned_potentials": {"cell_angstrom": [10.5, 10.5, 29.0], "elements": "Si Si Si O Si O Si O O O O Si Si Si Si O O Si O Si Si O O Si O Si O O Si O O Si O Si O Si Si O Si Si Si O O O O O O O O Si O O O O Si O O O O O O O O O O O O O O O O O O Hf Hf O O O O O O O O O Hf O O O O O O O O Hf O O O Hf O Hf O O Hf O Hf Hf Hf O O O Hf O O Hf Hf O O Hf O O Hf Hf O O O Hf Hf O O Hf Hf O Hf O O O O Hf Hf O O Hf O O Ce Ce O O Dy O Dy O O O Dy O Ce Ce O O O O O O O Dy", "tags": "1011110001110111010111011010011010000100011100000101010010010000010101112111121121112221222121112212112211222222221122221121211112112121121212211111111111111111111111", "positions_angstrom": [[3.464, 8.031, 12.708], [4.583, 10.281, 6.193], [4.565, 6.331, 10.451], [9.26, 1.681, 15.323], [2.617, 0.268, 11.394], [8.364, 3.92, 10.14], [7.96, 3.932, 8.579], [3.571, 0.845, 5.435], [2.392, 4.998, 7.697], [5.886, 1.708, 13.627], [5.754, 7.084, 9.665], [8.286, 7.008, 12.277], [2.43, 1.911, 5.952], [5.839, 0.89, 15.003], [4.434, 3.358, 10.325], [3.186, 0.587, 9.933], [4.439, 0.126, 7.796], [4.558, 2.232, 12.867], [9.932, 1.533, 7.451], [8.951, 4.218, 11.639], [10.149, 10.381, 10.822], [4.25, 6.808, 11.952], [4.771, 2.489, 8.974], [6.213, 8.496, 13.991], [5.081, 4.826, 10.318], [3.667, 1.329, 8.597], [3.118, 6.469, 9.777], [2.744, 3.464, 5.524], [8.448, 7.494, 6.75], [7.006, 8.007, 12.617], [6.543, 9.96, 14.692], [3.612, 7.319, 6.48], [3.833, 3.455, 13.647], [7.721, 10.218, 6.011], [0.664, 5.128, 5.831], [2.115, 6.365, 8.528], [6.062, 6.389, 8.218], [9.683, 10.038, 12.349], [2.249, 4.91, 6.072], [8.604, 1.15, 8.305], [9.87, 1.815, 5.847], [2.877, 3.543, 10.763], [1.038, 0.729, 11.262], [8.981, 7.314, 10.784], [9.361, 3.34, 5.51], [0.924, 1.578, 5.383], [7.606, 2.42, 8.12], [9.434, 7.773, 8.028], [8.337, 8.736, 5.709], [10.014, 7.637, 9.54], [4.711, 6.505, 7.358], [5.248, 2.581, 11.461], [7.852, 10.403, 7.624], [0.142, 9.077, 9.981], [9.651, 4.77, 6.254], [9.295, 4.494, 7.826], [0.688, 6.532, 9.3], [6.132, 10.405, 5.666], [3.072, 6.178, 5.424], [9.014, 2.866, 12.526], [4.128, 8.732, 5.894], [7.008, 7.414, 7.444], [8.808, 6.131, 5.919], [6.715, 4.896, 8.208], [2.352, 7.602, 7.49], [2.742, 9.163, 11.769], [8.712, 0.802, 5.268], [1.482, 10.276, 14.431], [2.51, 1.845, 7.579], [9.144, 0.739, 9.824], [7.955, 5.409, 12.209], [0.002, 4.803, 11.633], [8.605, 1.561, 23.659], [2.966, 6.888, 19.633], [8.307, 10.288, 19.573], [2.32, 7.257, 13.59], [4.34, 3.143, 18.014], [8.575, 3.312, 21.704], [10.374, 8.258, 16.031], [1.7, 1.65, 16.389], [0.92, 8.547, 23.732], [4.405, 8.6, 20.018], [6.469, 7.457, 15.179], [9.753, 1.604, 20.046], [4.729, 5.049, 22.188], [8.608, 8.553, 23.668], [8.572, 10.3, 21.712], [9.534, 6.869, 18.023], [5.849, 3.302, 21.892], [3.359, 1.554, 23.671], [8.578, 6.811, 21.703], [4.488, 1.566, 20.079], [0.605, 6.805, 21.903], [3.066, 3.302, 19.626], [4.758, 4.987, 16.286], [9.703, 4.971, 19.94], [3.361, 8.544, 23.659], [7.319, 6.802, 23.285], [1.84, 8.574, 19.784], [9.985, 5.057, 22.19], [1.201, 3.196, 13.683], [6.976, 3.392, 17.975], [7.314, 3.307, 23.285], [3.326, 6.783, 21.711], [8.217, 6.78, 19.592], [3.088, 10.253, 19.603], [9.985, 8.552, 22.201], [3.32, 10.306, 21.714], [3.32, 3.293, 21.705], [3.359, 5.04, 23.665], [9.986, 1.555, 22.197], [0.918, 1.555, 23.727], [0.916, 5.055, 23.723], [7.316, 10.304, 23.293], [5.769, 1.535, 18.372], [7.144, 5.045, 19.825], [0.597, 3.305, 21.906], [2.07, 10.3, 23.302], [6.17, 8.55, 23.716], [0.598, 10.302, 21.919], [8.358, 3.312, 19.649], [5.636, 5.056, 18.279], [6.164, 5.053, 23.714], [4.24, 0.991, 15.392], [8.606, 5.061, 23.655], [2.671, 10.404, 16.025], [8.24, 3.027, 16.329], [7.196, 8.51, 19.731], [7.192, 1.601, 19.836], [2.068, 6.796, 23.295], [0.328, 8.55, 18.22], [6.944, 6.644, 17.823], [4.728, 1.554, 22.194], [1.943, 1.452, 19.721], [6.166, 1.56, 23.718], [8.863, 4.813, 15.932], [9.705, 8.538, 20.001], [4.737, 8.548, 22.192], [0.581, 1.446, 18.221], [5.844, 10.304, 21.908], [1.969, 5.136, 19.733], [2.069, 3.301, 23.293], [5.851, 6.799, 21.894], [4.486, 4.934, 20.007], [3.39, 6.611, 16.023], [10.365, 1.539, 13.617], [9.533, 2.939, 17.879], [6.934, 10.385, 18.033], [8.467, 6.909, 15.94], [6.508, 1.768, 16.187], [0.4, 8.487, 13.959], [3.413, 1.08, 12.537], [1.72, 10.098, 17.846], [3.707, 8.639, 16.27], [3.246, 3.233, 15.912], [4.328, 6.717, 18.15], [1.942, 4.594, 12.44], [0.514, 5.072, 17.939], [4.307, 0.062, 18.001], [1.629, 3.31, 18.141], [1.954, 5.016, 15.969], [9.722, 10.336, 18.101], [1.729, 6.967, 17.839], [4.631, 8.7, 13.588], [9.21, 7.196, 13.604], [5.65, 8.604, 18.101]]}, "structure_after_r2SCAN": {"cell_angstrom": [10.5, 10.5, 29.0], "elements": "Si Si Si O Si O Si O O O O Si Si Si Si O O Si O Si Si O O Si O Si O O Si O O Si O Si O Si Si O Si Si Si O O O O O O O O Si O O O O Si O O O O O O O O O O O O O O O O O O Hf Hf O O O O O O O O O Hf O O O O O O O O Hf O O O Hf O Hf O O Hf O Hf Hf Hf O O O Hf O O Hf Hf O O Hf O O Hf Hf O O O Hf Hf O O Hf Hf O Hf O O O O Hf Hf O O Hf O O Ce Ce O O Dy O Dy O O O Dy O Ce Ce O O O O O O O Dy", "tags": "1011110001110111010111011010011010000100011100000101010010010000010101112111121121112221222121112212112211222222221122221121211112112121121212211111111111111111111111", "positions_angstrom": [[3.366, 7.948, 12.594], [4.583, 10.281, 6.193], [4.562, 6.317, 10.424], [9.093, 1.437, 15.223], [2.577, 0.208, 11.346], [8.384, 3.859, 10.126], [7.96, 3.932, 8.579], [3.571, 0.845, 5.435], [2.392, 4.998, 7.697], [5.818, 1.676, 13.539], [5.757, 7.088, 9.667], [8.142, 6.89, 12.188], [2.43, 1.911, 5.952], [5.717, 0.772, 14.851], [4.398, 3.37, 10.293], [3.138, 0.581, 9.901], [4.439, 0.126, 7.796], [4.49, 2.203, 12.793], [9.932, 1.533, 7.451], [8.899, 4.12, 11.65], [10.103, 10.33, 10.806], [4.23, 6.725, 11.935], [4.771, 2.489, 8.974], [6.076, 8.389, 13.885], [5.066, 4.819, 10.254], [3.667, 1.329, 8.597], [3.121, 6.499, 9.762], [2.744, 3.464, 5.524], [8.448, 7.494, 6.75], [6.846, 7.875, 12.508], [6.437, 9.867, 14.5], [3.612, 7.319, 6.48], [3.742, 3.413, 13.568], [7.721, 10.218, 6.011], [0.664, 5.128, 5.831], [2.115, 6.365, 8.528], [6.062, 6.389, 8.218], [9.602, 9.964, 12.31], [2.249, 4.91, 6.072], [8.604, 1.15, 8.305], [9.87, 1.815, 5.847], [2.845, 3.561, 10.73], [0.995, 0.656, 11.257], [8.906, 7.22, 10.734], [9.361, 3.34, 5.51], [0.924, 1.578, 5.383], [7.606, 2.42, 8.12], [9.434, 7.773, 8.028], [8.337, 8.736, 5.709], [9.983, 7.581, 9.535], [4.711, 6.505, 7.358], [5.207, 2.597, 11.424], [7.852, 10.403, 7.624], [0.106, 9.009, 10.007], [9.651, 4.77, 6.254], [9.295, 4.494, 7.826], [0.682, 6.498, 9.304], [6.132, 10.405, 5.666], [3.072, 6.178, 5.424], [8.986, 2.756, 12.51], [4.128, 8.732, 5.894], [7.008, 7.414, 7.444], [8.808, 6.131, 5.919], [6.715, 4.896, 8.208], [2.352, 7.602, 7.49], [2.73, 9.091, 11.623], [8.712, 0.802, 5.268], [1.442, 10.076, 14.17], [2.51, 1.845, 7.579], [9.135, 0.713, 9.814], [7.836, 5.29, 12.152], [-0.081, 4.776, 11.698], [8.524, 1.341, 23.419], [2.892, 6.68, 19.397], [8.22, 10.07, 19.342], [2.186, 7.142, 13.39], [4.272, 2.92, 17.803], [8.493, 3.092, 21.464], [10.308, 8.095, 15.831], [1.452, 1.418, 16.062], [0.839, 8.327, 23.492], [4.319, 8.387, 19.765], [6.306, 7.382, 15.108], [9.675, 1.404, 19.79], [4.648, 4.829, 21.948], [8.527, 8.334, 23.428], [8.491, 10.081, 21.472], [9.465, 6.652, 17.78], [5.768, 3.083, 21.652], [3.278, 1.334, 23.431], [8.496, 6.592, 21.463], [4.391, 1.34, 19.85], [0.523, 6.586, 21.663], [2.979, 3.082, 19.388], [4.671, 4.767, 16.098], [9.629, 4.763, 19.692], [3.279, 8.325, 23.419], [7.237, 6.583, 23.045], [1.759, 8.365, 19.551], [9.903, 4.838, 21.95], [1.161, 3.038, 13.603], [6.899, 3.202, 17.789], [7.232, 3.087, 23.045], [3.244, 6.563, 21.471], [8.144, 6.564, 19.362], [3.001, 10.046, 19.369], [9.904, 8.332, 21.962], [3.238, 10.086, 21.474], [3.239, 3.074, 21.465], [3.277, 4.82, 23.425], [9.904, 1.335, 21.957], [0.837, 1.336, 23.487], [0.834, 4.835, 23.483], [7.235, 10.085, 23.053], [5.688, 1.318, 18.177], [7.057, 4.843, 19.63], [0.516, 3.085, 21.666], [1.988, 10.081, 23.062], [6.088, 8.33, 23.476], [0.517, 10.082, 21.679], [8.277, 3.108, 19.427], [5.555, 4.849, 18.076], [6.082, 4.834, 23.474], [4.112, 0.846, 15.209], [8.524, 4.842, 23.415], [2.568, 10.217, 15.808], [8.107, 2.866, 16.131], [7.109, 8.289, 19.49], [7.116, 1.391, 19.626], [1.987, 6.577, 23.055], [0.258, 8.344, 17.99], [6.876, 6.416, 17.603], [4.647, 1.334, 21.954], [1.849, 1.265, 19.464], [6.085, 1.34, 23.478], [8.713, 4.635, 15.664], [9.621, 8.315, 19.758], [4.655, 8.329, 21.952], [0.462, 1.248, 17.984], [5.763, 10.084, 21.668], [1.875, 4.907, 19.471], [1.988, 3.081, 23.053], [5.769, 6.579, 21.654], [4.389, 4.725, 19.775], [3.357, 6.414, 15.787], [10.342, 1.374, 13.624], [9.464, 2.796, 17.64], [6.854, 10.176, 17.815], [8.357, 6.733, 15.762], [6.385, 1.599, 16.052], [0.274, 8.328, 13.776], [3.375, 1.026, 12.476], [1.629, 9.928, 17.629], [3.516, 8.448, 16.085], [3.06, 3.046, 15.804], [4.258, 6.508, 17.917], [1.874, 4.507, 12.447], [0.44, 4.873, 17.719], [4.226, -0.148, 17.769], [1.633, 3.1, 17.797], [1.854, 4.88, 15.655], [9.637, 10.126, 17.875], [1.656, 6.749, 17.616], [4.483, 8.609, 13.538], [9.028, 7.09, 13.53], [5.578, 8.388, 17.871]]}, "notes_on_the_results": {"known_limit": "Where our DFT code holds a lanthanide's 4f shell in the core, it uses pslibrary's PAW files with an added f projector. That projector was set by agreement with VASP, so a repeat in VASP isn't wholly independent. "}, "run_times": ["melt and quench of 2 cells with the learned potential PET-MAD, 64 runs (166 atoms): 2,069 to 6,482 s each on 4 vCPUs (AMD EPYC, Intel Xeon).", "r²SCAN relaxation in our DFT code, 128 runs (166 atoms): 449 to 12,205 s each on 16 vCPUs (AMD EPYC, Intel Xeon).", "HSE06 single point in our DFT code, 3 runs (166 atoms): 586 to 864 s each on 16 vCPUs (AMD EPYC, Intel Xeon)."]}